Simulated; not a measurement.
{"formula": "Mg2NiCr3S8", "space_group": "R-3m", "property": "magnetic ground state among collinear orders", "method": {"name": "r²SCAN", "program": "dft", "known_error": "On metals of V to Ni other than oxides and halides in our tests, it told rightly whether a magnet has a net moment or is an antiferromagnet in 82 of 96, made strong magnets' net moments 14% too large on average, and gave moments to 13 of 22 that have no magnetic order. Its competing phases and elements may have used one too. Put on one zero, their energies agreed within 0.13 meV per atom in nine of ten, but about one magnetic run in fifty ended in another state."}, "notes": ["The moments are spins alone, and a site's is that within a sphere whose radius is about 0.4 of its atom's shortest bond.", "A label such as S1 counts that element's sites, in the structure's order.", "Without a U, r²SCAN can turn an insulating sulfide or selenide with moments into a metal, as r²SCAN did GaV₄S₈ in our tests, though most such metals had no gap in HSE06 either.", "r²SCAN can give a metal moments that are too large, or that the real one lacks, and can choose the wrong order."], "caution": "Some of these results are doubtful; see the notes after them.", "values": {"magnetic_order": "ferrimagnetic", "kind_of_order_is_decided_in_this_method": true, "net_moment_μB_per_formula_unit": 8.0, "magnetisation_T": 0.36, "site_moments_μB": {"Ni": -0.82, "Cr": 2.76, "S1": -0.06, "S2": -0.05}, "spin_polarisation_at_fermi_level_percent": -100, "whole_band_gap_of_the_insulating_spin_eV": 1.05, "list_of_orders": [{"order": "parallel spins on Cr with Ni opposed", "energy_meV_per_magnetic_atom": -11.9}, {"order": "spins opposed in half of the Cr–Ni pairs at 3.57 Å", "energy_meV_per_magnetic_atom": -4.1}, {"order": "parallel spins (1.0 μB on Ni)", "energy_meV_per_magnetic_atom": 0}, {"order": "spins opposed in 1/6 of the Cr–Ni pairs at 3.57 Å", "energy_meV_per_magnetic_atom": 7.3}]}, "structure": {"cell": {"a": 7.156, "c": 17.491}, "sites": [["Mg", "6c", 0, 0, 0.3753], ["Ni", "3a", 0, 0, 0], ["Cr", "9d", 0.5, 0, 0.5], ["S", "6c", 0, 0, 0.2378], ["S", "18h", 0.1476, 0.8524, 0.0861]], "relaxed_in": "r²SCAN", "starting_structure": "a calculated one from the Materials Project"}, "ground_state": {"method": "r²SCAN", "program": "dft", "energy_above_hull_meV_per_atom": 51}, "notes_on_the_results": {"notes": ["By their coarse meshes of k-points, the list's energies can be several meV off.", "The polarisation is averaged over about 0.1 eV, and is negative since it favours the minority spin.", "Spins are opposed in all of the Cr–Ni pairs at 3.57 Å and in none of the Cr–Cr pairs at 3.58 Å.", "This is the lowest state found from ten collinear starts. The list's distances and energies, per Ni or Cr atom, are from rougher runs with fewer k-points, on the structure relaxed from parallel spins. With the two compared states relaxed and with the full k-points, the best other state whose large spins aren't parallel lies 7.3 meV per Ni or Cr atom higher. The list leaves out further states, from +9.2 up.", "It is a half-metal, with its gap in the majority spin."]}}